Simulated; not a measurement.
{"formula": "TiGa", "space_group": "P4/mmm", "property": "relaxed structure and formation energy", "method": {"name": "r²SCAN", "program": "dft", "known_error": "On alloys and other crystals with few anions or none in our tests, it missed measured formation enthalpies by 0.05 eV per atom and volumes by 1.5% on average."}, "notes": ["A learned potential took the relaxation's first steps, and DFT finished it. No distortion of lower symmetry was looked for, except any that an order of spins or orbitals brings, so the crystal may be unstable against one.", "The hull is built from a list of measured and predicted phases of these elements, in the same method. Most of those were relaxed by a learned potential and then loosely by DFT, which in a few left the potential's cell as it was.", "In our tests the cohesive energies of 22 transition metals missed by 0.4 eV per atom on average, and a compound carries its elements' errors in proportion.", "The states at the Fermi level are averaged over about 0.1 eV.", "The formation energy is relative to ω-Ti (lower in r²SCAN than its usual form) and α-Ga."], "values": {"formation_energy_eV_per_atom": -0.527, "energy_above_hull_meV_per_atom": 0, "cohesive_energy_eV_per_atom": 4.29, "band_gap_eV": 0.0, "states_at_fermi_level_per_eV_per_atom": 0.61, "unenhanced_sommerfeld_coefficient_mJ_per_K2_per_mol_of_atoms": 1.44, "density_g_per_cm3": 6.33, "volume_Å3_per_atom": 15.43, "magnetic_order": "none", "dimensions_of_bonding": 3, "is_polar": false, "nearest_neighbours_Å": {"Ti–Ga": 2.79}, "neighbours": {"Ti": "8 Ga at 2.79 Å and 4 Ti at 2.80 Å [cuboctahedron]", "Ga": "8 Ti at 2.79 Å and 4 Ga at 2.80 Å [cuboctahedron]"}, "lowest_mixture_of_other_formulas": [{"formula": "Ti11Ga10", "space_group": "I4/mmm", "share_of_atoms": 0.808, "formation_energy_eV_per_atom": -0.509, "structure_is_by_analogy": true}, {"formula": "Ti2Ga3", "space_group": "P4/m", "share_of_atoms": 0.192, "formation_energy_eV_per_atom": -0.507, "structure_is_from": "the Materials Project"}], "energy_above_that_mixture_meV_per_atom": -18}, "structure": {"cell": {"a": 2.795, "c": 3.95}, "sites": [["Ti", "1a", 0, 0, 0], ["Ga", "1d", 0.5, 0.5, 0.5]], "relaxed_in": "r²SCAN", "before_relaxation": {"source": "a calculated one from the Materials Project", "space_group": "P4/mmm", "cell": {"a": 2.796, "c": 3.953}, "sites": [["Ti", "1a", 0, 0, 0], ["Ga", "1d", 0.5, 0.5, 0.5]]}}, "notes_on_the_results": {"notes": ["Another structure of this formula, one built by analogy with a form of HfGa, in space group Pbcm, lies 6 meV per atom above the crystal.", "The relaxed crystal is itself among the listed phases, one from the Materials Project, and the Materials Project or the COD lists a sample in its space group.", "No lower state came from starting with parallel or opposed spins."]}, "run_times": {"relaxation_and_ground_state": ["r²SCAN single point, 10 runs: from 2 s (2 atoms, 1,728 k-points, light settings) to 22 s (4 atoms, 864 k-points, spin-polarised, light settings) on 4 vCPUs, summing to 99 s.", "r²SCAN relaxation, 3 runs (2 atoms): from 28 s to 63 s (both of those: 2,916 k-points, spin-polarised, 4 steps) on 4 vCPUs, summing to 2.2 min.", "r²SCAN single point with band energies (2 atoms, 1,372 k-points, bands at 558 k-points): 4 s on 4 vCPUs (AMD EPYC).", "Together these used 16 vCPU-minutes."]}}